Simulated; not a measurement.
{"formula": "ZrCl3", "space_group": "C2/m", "property": "lattice thermal conductivity", "of": {"temperature_K": 600}, "method": {"name": "the phonons' Boltzmann equation with three-phonon, four-phonon and isotope scattering, and wave-like tunnelling between branches, on forces from r²SCAN+rVV10", "program": "The DFT code, phono3py 4.13 and FourPhonon 1.3, with our own scripts for the force constants", "known_error": "In our test of r²SCAN+rVV10 near 300 K on 14 crystals of layers or chains, and none of molecules, it was typically a factor of 1.4 from the measured value, and mostly too high."}, "notes": ["The conductivity is a mean over directions, for the perfect lattice as it is at 0 K, whether or not that survives to this temperature.", "The force constants were fitted to the forces in 178 randomly displaced supercells, with Born charges found by perturbation theory with r²SCAN.", "The strongest bonds set the cubic forces' share, which says little of a loosely held atom.", "The carriers' medians are weighted by the heat that each mode carries, and that of the free path needn't be the product of the other two. These medians follow whichever modes still carry the heat, so more scattering can raise them.", "Branches are counted from the lowest at each wavevector.", "The phonons' mesh has 1,694 wavevectors, and a listed mode's share of the heat is that of all its equivalent wavevectors together. The modes nearest Γ also stand for the longer waves that the mesh misses, so their shares, and those of the lowest frequencies, depend on the mesh. The four-phonon rates are sampled at random, so the lifetime and share of a mode that is scattered mostly that way can be far off.", "Tunnelling between branches is in the conductivity, and is left out of the shares of the heat and of the medians.", "An element's sites are numbered in the order in which the structure lists them.", "Wavevectors q are in the reciprocal axes of the conventional cell."], "caution": "Some of these results are doubtful; see the notes after them.", "structure": {"cell": {"a": 6.303, "b": 10.613, "c": 6.071, "beta": 90.25}, "sites": [["Zr", "4g", 0, 0.1426, 0], ["Cl", "4i", 0.1731, 0, 0.7286], ["Cl", "8j", 0.1783, 0.3266, 0.7655]], "relaxed_in": "r²SCAN+rVV10", "starting_structure": "a calculated one from the Materials Project"}, "values": {"conductivity_W_per_m_K": 1.1, "conductivity_by_axis_W_per_m_K": {"a": null, "b": 1.6, "c": null}, "isotopically_pure_conductivity_W_per_m_K": 1.1, "conductivity_in_100_nm_grains_W_per_m_K": 0.93, "frequency_below_which_heat_is_carried_in_100_nm_grains_cm-1": {"50%": 43, "90%": 116}, "percent_of_heat_by_the_lowest_three_branches_in_100_nm_grains": 84, "lattice_thermal_diffusivity_mm2_per_s": 0.68, "isochoric_heat_capacity_MJ_per_m3_K": 1.6, "heat_carriers": {"median_free_path_nm": 11, "median_speed_km_per_s": 2.1, "median_lifetime_ps": 4.5, "percent_of_heat_capacity_that_carries_half_the_heat": 1.2}, "frequency_below_which_heat_is_carried_cm-1": {"50%": 40, "90%": 102}, "percent_of_heat_by_frequency_cm-1": {"0 to 20": 13, "20 to 40": 37, "40 to 60": 27, "60 to 80": 10, "80 to 100": 3, "100 to 120": 2, "120 to 140": 2, "140 to 160": 1, "160 to 180": 0, "180 to 200": 1, "over 200": 4}, "percent_of_heat_by_branch": {"1": 21, "2": 25, "3": 41, "4": 1, "5": 2, "6": 1, "7 to 24": 10}, "modes_that_carry_the_most_heat": [{"branch": 3, "at": "q = (0, 1/7, 0)", "equivalent_wavevectors": 2, "frequency_cm-1": 20, "speed_km_per_s": 4.5, "lifetime_ps": 38, "percent_of_heat": 3.4}, {"branch": 3, "at": "q = (0, 1/7, 1/11)", "equivalent_wavevectors": 4, "frequency_cm-1": 22, "speed_km_per_s": 4.1, "lifetime_ps": 16, "percent_of_heat": 2.3}, {"branch": 3, "at": "q = (1/11, 1/7, 0)", "equivalent_wavevectors": 4, "frequency_cm-1": 28, "speed_km_per_s": 4.2, "lifetime_ps": 14, "percent_of_heat": 2.0}, {"branch": 3, "at": "q = (1/11, 0, 0)", "equivalent_wavevectors": 2, "frequency_cm-1": 19, "speed_km_per_s": 4.0, "lifetime_ps": 24, "percent_of_heat": 1.9}, {"branch": 3, "at": "q = (1/11, 1/7, 1/11)", "equivalent_wavevectors": 4, "frequency_cm-1": 28, "speed_km_per_s": 4.0, "lifetime_ps": 12, "percent_of_heat": 1.4}, {"branch": 3, "at": "q = (1/11, 1/7, −1/11)", "equivalent_wavevectors": 4, "frequency_cm-1": 30, "speed_km_per_s": 4.0, "lifetime_ps": 10.0, "percent_of_heat": 1.2}, {"branch": 2, "at": "q = (1/11, 1/7, 0)", "equivalent_wavevectors": 4, "frequency_cm-1": 15, "speed_km_per_s": 2.2, "lifetime_ps": 27, "percent_of_heat": 1.1}, {"branch": 3, "at": "q = (1/11, 0, −1/11)", "equivalent_wavevectors": 2, "frequency_cm-1": 20, "speed_km_per_s": 3.8, "lifetime_ps": 18, "percent_of_heat": 1.1}], "heat_capacity_weighted_anharmonic_linewidth_percent_of_frequency": 5.3, "that_linewidth_without_four_phonon_scattering_percent": 3.1, "cubic_forces_at_classical_thermal_displacements_percent_of_harmonic": 27, "four_phonon_percent_of_heat_carrying_phonons_scattering": 23, "tunnelling_percent_of_conductivity": 14}, "ground_state": {"method": "r²SCAN+rVV10", "program": "dft", "energy_above_hull_meV_per_atom": 4, "magnetic_order": "none", "kind_of_order_is_decided_in_this_method": false}, "notes_on_the_results": {"notes": ["The lowest value by direction isn't settled, since much of it is tunnelling between modes, which this method overestimates across weakly bound layers or chains. So only the highest counts as a value.", "The conductivity would be 31% higher without four-phonon scattering, and 3% lower in the relaxation-time approximation.", "Our own correction for the longest sound waves, which phono3py's mesh samples poorly, gives 7% of the conductivity.", "The grains' walls are taken to scatter every phonon. The conductivity in grains includes 0.15 W/(m K) of tunnelling, which was calculated again with the walls' scattering added to the modes' widths.", "Tunnelling isn't calculated again for the mean values without four-phonon scattering and with one isotope of each element, but is held at 0.15 W/(m K).", "By the fitted force constants, the lowest optical mode at Γ is 87 cm⁻¹, with 78% of its kinetic energy on Cl (66% on Cl2 and 11% on Cl1) and 22% on Zr; and the lowest mode of the waves that double the cell, at q = (0, 0, 1/2), is 18 cm⁻¹, moving the atoms mostly along a, with 50% of its kinetic energy on Zr and 50% on Cl (37% on Cl2 and 12% on Cl1). Under 40 cm⁻¹ the fit can be off by tens of cm⁻¹, and can hide a weak instability. A mode can be low because its atoms are heavy, so these shares needn't show which atom is held most loosely.", "At 600 K its phonons are strongly damped. Heat then also shifts their frequencies, which is left out, and can change the value by a third or more.", "A separate calculation of its harmonic spectrum, by frozen waves, found no imaginary mode at its own wavevectors.", "The remaining notes are on the crystal's structure and ground state.", "The crystal's relaxation began in space group P-31m with 8 atoms in the primitive cell, and didn't keep that symmetry.", "A rougher run with a net moment of 1 μB held in the primitive cell lay 6.8 meV per atom lower, so a state with moments probably lies lower.", "At its size, the gap in r²SCAN+rVV10 is typically 20 to 40% too narrow, by our tests, and can be under half the real one."]}, "run_times": {"this_property": ["Drawing of randomly displaced supercells: 1 s on 4 vCPUs (AMD EPYC).", "r²SCAN+rVV10 single point, 134 runs: from 4 s (32 atoms, 2×2×2 k-mesh) to 19 s (40 atoms, 2×2×2 k-mesh) on 16 vCPUs, summing to 18 min.", "r²SCAN+rVV10 single point, 48 runs: from 8 s (24 atoms, 2×2×2 k-mesh) to 14 s (24 atoms, 12 k-points) on 4 vCPUs (AMD EPYC), summing to 9.2 min.", "r²SCAN DFPT permittivity and Born charges with their ground state (8 atoms, 180 k-points, further k-points of its own for the field's response): 9 s on 16 vCPUs (AMD EPYC).", "phono3py and FourPhonon, phonon Boltzmann transport with three-phonon scattering and randomly sampled four-phonon processes, after a fit of force constants to given forces (8 atoms, 1,694 three-phonon q-points): 5.9 min on 16 vCPUs (Intel Xeon).", "Together these used 7.0 vCPU-hours."]}}